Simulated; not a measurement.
{"layers_of": "CH3CH(CH2)CH3", "formula": "C4H9", "series": "Only the coverage changes.", "abbreviations": {"CH3CH(CH2)CH3": "isobutyl, C4H9"}, "face": "Al₃Ta(110)", "about": "Part of a network of reactions for the thermal atomic layer deposition of Al3Ta on itself. The slab was cut from the crystal at rev-vdW-DF2's lattice (a = 3.846, c = 8.550 Å), and is 8.1 Å thick, with its lowest 57% of atoms held and Al outermost. In rev-vdW-DF2 it had the lowest surface energy of 23 endings of 9 low-index faces that aren't polar, each in its smallest cell, at chemical potentials midway between those of the film's equilibria with its two neighbouring solids. In rev-vdW-DF2's tests of this slab with Cl, CO and an adatom, a finer k-mesh than the energies' moved an energy of adsorption by up to 0.01 eV (0.7%), a wider cell (where the site was the same) by 0.01 eV (0.6%), and more held layers by 0.04 eV (2.3%), where the percentages are of those energies' mean size.", "method": "Plane-wave PAW DFT in our DFT code. rev-vdW-DF2 made the structures and vibrations, from starts that learned potentials proposed, and r²SCAN+rVV10, optB88-vdW and RPBE are single points on those structures. optB88-vdW is close kin to rev-vdW-DF2, so their agreement shows little. RPBE has no dispersion, so it binds large fragments too weakly, to the slab and to each other. A star marks what is adsorbed. Energies are electronic, with no zero-point energy unless they say so. PET-MAD ran with D3 dispersion. The slab is Al66Ta18, with its lowest 48 atoms held, in a cell of 1.40 nm² by 27.5 Å, with a dipole correction. Its k-mesh is 2×2 shifted for structures and 3×3 for energies, which are extrapolated from a Gaussian smearing of 0.2 eV. Each energy had a search for lower electronic states. rev-vdW-DF2's also tested for a magnet, and the other methods have spin only where it found one. Each layer is the lowest that was found with every copy whole and touching the slab, and with no atom of the slab over about 1.8 Å from its site. It has to repeat with the cell, so an order that doesn't fit is missed. Copies may not come within bonding distance, of about 1.25 single bonds, except by metal, Si or B atoms, or as bare P. Nothing here tests a layer against breaking up, or against a compound of the film.", "known_errors": ["Against 9 binding energies of H, O and small molecules on Ru, Rh and Ir, derived from measurements, the mean absolute error was 0.33 eV (29% of the mean size) in rev-vdW-DF2, 0.49 (43%) in r²SCAN+rVV10, 0.33 (29%) in optB88-vdW and 0.29 (25%) in RPBE. In rev-vdW-DF2, all of them were too strong. RPBE's error is mostly that of NH₃ and two alkanes, which it binds too weakly or not at all. In rev-vdW-DF2, 7 differences between them of over 0.2 eV (0.61 on average) were 25% off, and 100% had the right sign. So rev-vdW-DF2 missed our pass mark (0.2 eV and 25%, with differences under 50% off and 85% right in sign). Trends between faces are barely tested. No measured case had a halogen, a precursor or a large ligand, or was on Mo or a compound.", "Against the 7 densest layers seen in vacuum on Ru and Rh, the mean absolute error was 0.10 of a layer (17% of the mean size) in rev-vdW-DF2, 0.14 (23%) in r²SCAN+rVV10, 0.10 (17%) in optB88-vdW and 0.08 (14%) in RPBE. Ours end where one more molecule binds by under 30 kT, partly at assumed temperatures, and Cl's and Br's were 56% and 31% too dense in rev-vdW-DF2, though slow sticking may limit the measured ones. Against 2 measured falls of binding with coverage on Ru, the mean absolute error was 0.18 eV (41% of the mean size) in rev-vdW-DF2, 0.15 (34%) in r²SCAN+rVV10, 0.18 (40%) in optB88-vdW and 0.07 (16%) in RPBE. So rev-vdW-DF2 met our pass mark (20% in the layers, and 0.2 eV and 50% in the falls). No measured case was of a large ligand, or on Mo or a compound.", "For 42 random fragments and faces, a search twice as long from another seed differed by 0.010 eV a copy on average over 216 counts (4% of their mean change with coverage), and 0.24 at worst, where no atom of the slab had moved by over 0.8 Å. Where one had, it was 0.037 eV a copy on average over 69 counts (11% of their mean change with coverage), and 0.23 at worst.", "In 54 random cases with no spin in the narrower cells, VASP's r²SCAN+rVV10 gave the changes in a copy's mean energy with coverage within 0.011 eV of this program's on average (2.4% of their mean size), and 0.05 eV at worst."], "search": "At each count the learned potential PET-MAD began 64 to 112 relaxations, of ordered and random arrangements and of changes to the lowest. Another learned potential also ranked the lowest, with short anneals. DFT relaxed up to 5 of each count, and a lower one may exist.", "reaction": "4 CH4(g) → CH3CH(CH2)CH3* + 3.5 H2(g)", "how_to_read": "A further copy's energy is the mean for those added since the row before. Structures have z from the clean slab's highest atom, and leave out H. Distances between copies leave out H.", "clean_face_in_rev-vdW-DF2": {"sides_Å": [[10.88, 0.0], [-2.72, 12.82]], "repeats_of_its_smallest_cell": 6, "work_function_eV": 4.01, "highest_atoms_Å": "Ta 2.72 0.00 -1.26; Ta 8.16 0.00 -1.26; Ta 5.44 4.28 -1.26; Ta 0.00 4.27 -1.26; Ta 2.72 8.55 -1.26; Ta 8.16 8.55 -1.26; Al 5.44 0.00 -1.05; Al 0.00 0.00 -1.05; Al 8.16 4.28 -1.05; Al 2.72 4.27 -1.05; Al 5.44 8.55 -1.05; Al 0.00 8.55 -1.05; Al 6.80 2.14 0.00; Al 1.36 2.14 0.00; Al -1.36 6.41 0.00; Al 4.08 6.41 0.00; Al 6.80 10.69 0.00; Al 1.36 10.69 0.00; Al 4.08 2.14 0.00; Al 9.52 2.14 0.00; Al 6.80 6.41 0.00; Al 1.36 6.41 0.00; Al 4.08 10.69 0.00; Al -1.36 10.69 0.00"}, "layers": [{"copies": 1, "per_nm²": 0.7, "each_further_copy_eV": {"rev-vdW-DF2": 2.12, "r²SCAN+rVV10": 2.48, "optB88-vdW": 2.02, "RPBE": 3.22, "range": "1.20 eV, 49% of their mean size (0.46 eV without RPBE)", "signs": "agree"}, "in_rev-vdW-DF2": {"copies_by_their_bonds": {"C to 1 Al": 1}, "bonds_to_the_slab_Å": {"C–Al": "2.04"}, "mean_bader_charge_e": -0.74, "work_function_eV": 4.13, "largest_move_of_a_slab_atom_Å": 0.34, "structure_Å": "C -1.32 6.79 2.34; C -1.24 5.65 3.36; C 0.10 4.91 3.29; C -2.41 4.67 3.21"}}, {"copies": 2, "per_nm²": 1.4, "each_further_copy_eV": {"rev-vdW-DF2": 1.97, "r²SCAN+rVV10": 2.34, "optB88-vdW": 1.87, "RPBE": 3.14, "range": "1.27 eV, 55% of their mean size (0.47 eV without RPBE)", "signs": "agree"}, "mean_of_all_copies_eV": {"rev-vdW-DF2": 2.05, "r²SCAN+rVV10": 2.41, "optB88-vdW": 1.95, "RPBE": 3.18}, "in_rev-vdW-DF2": {"copies_by_their_bonds": {"C to 1 Al": 2}, "bonds_to_the_slab_Å": {"C–Al": "2.02"}, "to_the_nearest_other_copy_Å": "4.15", "mean_bader_charge_e": -0.74, "work_function_eV": 4.2, "largest_move_of_a_slab_atom_Å": 0.3, "structure_Å": "C 1.27 6.23 2.31; C -0.09 6.54 2.95; C -0.30 8.05 3.11; C -0.30 5.81 4.29; C 6.69 6.25 2.32; C 5.35 6.64 2.95; C 5.20 8.15 3.07; C 5.11 5.95 4.30"}}, {"copies": 3, "per_nm²": 2.2, "each_further_copy_eV": {"rev-vdW-DF2": 2.17, "r²SCAN+rVV10": 2.54, "optB88-vdW": 2.04, "RPBE": 3.39, "range": "1.35 eV, 53% of their mean size (0.50 eV without RPBE)", "signs": "agree"}, "mean_of_all_copies_eV": {"rev-vdW-DF2": 2.09, "r²SCAN+rVV10": 2.45, "optB88-vdW": 1.98, "RPBE": 3.25}, "in_rev-vdW-DF2": {"copies_by_their_bonds": {"C to 1 Al": 3}, "bonds_to_the_slab_Å": {"C–Al": "2.02 to 2.04"}, "to_the_nearest_other_copy_Å": "4.07 to 4.15", "mean_bader_charge_e": -0.73, "work_function_eV": 4.27, "largest_move_of_a_slab_atom_Å": 0.31, "structure_Å": "C 1.32 6.20 2.32; C -0.02 6.50 3.00; C -0.27 8.01 3.10; C -0.13 5.84 4.38; C 6.74 6.18 2.30; C 5.40 6.55 2.96; C 5.25 8.07 3.11; C 5.21 5.85 4.31; C 9.41 2.61 2.30; C 9.37 1.49 3.35; C 8.07 0.70 3.31; C 10.58 0.56 3.22"}}, {"copies": 4, "per_nm²": 2.9, "each_further_copy_eV": {"rev-vdW-DF2": 2.05, "r²SCAN+rVV10": 2.39, "optB88-vdW": 1.9, "RPBE": 3.28, "range": "1.38 eV, 57% of their mean size (0.49 eV without RPBE)", "signs": "agree"}, "mean_of_all_copies_eV": {"rev-vdW-DF2": 2.08, "r²SCAN+rVV10": 2.44, "optB88-vdW": 1.96, "RPBE": 3.26}, "in_rev-vdW-DF2": {"copies_by_their_bonds": {"C to 1 Al": 4}, "bonds_to_the_slab_Å": {"C–Al": "2.02"}, "to_the_nearest_other_copy_Å": "3.76", "mean_bader_charge_e": -0.71, "work_function_eV": 4.43, "largest_move_of_a_slab_atom_Å": 0.3, "structure_Å": "C 3.81 2.35 2.29; C 5.03 2.13 3.20; C 5.50 0.68 3.16; C 4.71 2.55 4.64; C 9.25 2.35 2.29; C 10.47 2.13 3.19; C 10.94 0.67 3.16; C 10.17 2.55 4.64; C 1.63 6.20 2.29; C 0.41 6.43 3.20; C -0.07 7.88 3.15; C 0.73 6.03 4.64; C 7.07 6.20 2.29; C 5.85 6.42 3.20; C 5.37 7.87 3.15; C 6.18 6.01 4.64"}}, {"copies": 5, "per_nm²": 3.6, "each_further_copy_eV": {"rev-vdW-DF2": 2.18, "r²SCAN+rVV10": 2.55, "optB88-vdW": 2.01, "RPBE": 3.83, "range": "1.82 eV, 69% of their mean size (0.54 eV without RPBE)", "signs": "agree"}, "mean_of_all_copies_eV": {"rev-vdW-DF2": 2.1, "r²SCAN+rVV10": 2.46, "optB88-vdW": 1.97, "RPBE": 3.37}, "in_rev-vdW-DF2": {"copies_by_their_bonds": {"C to 1 Al": 5}, "bonds_to_the_slab_Å": {"C–Al": "2.02 to 2.03"}, "to_the_nearest_other_copy_Å": "3.68 to 3.86", "mean_bader_charge_e": -0.71, "work_function_eV": 4.43, "largest_move_of_a_slab_atom_Å": 0.3, "structure_Å": "C 7.27 6.25 2.24; C 6.81 7.40 3.15; C 5.29 7.39 3.32; C 7.49 7.34 4.52; C 9.53 1.90 2.28; C 10.63 2.55 3.12; C 10.41 4.06 3.25; C 10.74 1.90 4.51; C -1.47 10.93 2.30; C -0.16 10.77 3.09; C 0.27 9.31 3.16; C -0.27 11.37 4.49; C 4.42 1.91 2.26; C 4.59 3.24 3.01; C 3.24 3.93 3.21; C 5.30 3.06 4.35; C 3.68 10.87 2.27; C 4.53 11.80 3.14; C 5.91 11.20 3.41; C 3.84 12.12 4.47"}}, {"copies": 6, "per_nm²": 4.3, "each_further_copy_eV": {"rev-vdW-DF2": 2.52, "r²SCAN+rVV10": 2.8, "optB88-vdW": 2.3, "RPBE": 4.42, "range": "2.12 eV, 70% of their mean size (0.50 eV without RPBE)", "signs": "agree"}, "mean_of_all_copies_eV": {"rev-vdW-DF2": 2.17, "r²SCAN+rVV10": 2.52, "optB88-vdW": 2.02, "RPBE": 3.55}, "in_rev-vdW-DF2": {"copies_by_their_bonds": {"C to 1 Al": 6}, "bonds_to_the_slab_Å": {"C–Al": "2.02 to 2.03"}, "to_the_nearest_other_copy_Å": "3.38 to 3.73", "mean_bader_charge_e": -0.7, "work_function_eV": 4.46, "largest_move_of_a_slab_atom_Å": 0.33, "structure_Å": "C 1.35 2.01 2.34; C 0.04 1.71 3.08; C -0.85 2.95 3.18; C 0.29 1.17 4.50; C 6.41 6.61 2.29; C 7.52 7.07 3.25; C 8.61 6.01 3.37; C 6.98 7.39 4.64; C 3.91 10.79 2.32; C 5.01 10.44 3.34; C 4.45 10.47 4.77; C 6.20 11.39 3.27; C -1.30 10.56 2.32; C 0.01 10.37 3.10; C 0.71 11.71 3.36; C -0.25 9.66 4.43; C 1.15 6.19 2.28; C 2.41 6.14 3.17; C 2.11 5.54 4.54; C 2.99 7.54 3.34; C 6.59 1.70 2.29; C 6.24 2.73 3.37; C 4.79 3.20 3.24; C 6.46 2.15 4.77"}}, {"copies": 7, "per_nm²": 5.0, "each_further_copy_eV": {"rev-vdW-DF2": 3.96, "r²SCAN+rVV10": 4.14, "optB88-vdW": 3.84, "RPBE": 6.58, "range": "2.74 eV, 59% of their mean size (0.30 eV without RPBE)", "signs": "agree"}, "mean_of_all_copies_eV": {"rev-vdW-DF2": 2.43, "r²SCAN+rVV10": 2.75, "optB88-vdW": 2.28, "RPBE": 3.98}, "in_rev-vdW-DF2": {"copies_by_their_bonds": {"C to 1 Al": 7}, "bonds_to_the_slab_Å": {"C–Al": "2.02 to 2.08"}, "to_the_nearest_other_copy_Å": "3.25 to 3.35", "mean_bader_charge_e": -0.68, "work_function_eV": 4.35, "largest_move_of_a_slab_atom_Å": 0.33, "structure_Å": "C 1.30 2.58 2.33; C 1.42 1.50 3.41; C 0.65 0.24 3.03; C 1.12 1.98 4.84; C 6.33 6.31 2.23; C 7.19 7.01 3.29; C 8.57 6.39 3.31; C 6.58 6.95 4.69; C 3.93 10.66 2.33; C 4.88 9.97 3.33; C 4.38 10.20 4.77; C 6.34 10.40 3.23; C -1.17 9.93 2.24; C 0.08 9.96 3.13; C 0.67 11.34 3.36; C -0.22 9.34 4.50; C 0.86 6.33 2.22; C 1.94 6.13 3.28; C 1.33 5.70 4.62; C 2.80 7.36 3.46; C 8.81 3.05 2.01; C 8.84 2.23 3.29; C 8.11 0.90 3.12; C 8.38 2.99 4.55; C 4.60 1.53 2.10; C 5.11 2.40 3.25; C 4.35 3.70 3.47; C 5.14 1.61 4.57"}}, {"copies": 8, "per_nm²": 5.7, "each_further_copy_eV": {"rev-vdW-DF2": 5.47, "r²SCAN+rVV10": 5.78, "optB88-vdW": 5.37, "RPBE": 8.0, "range": "2.63 eV, 43% of their mean size (0.41 eV without RPBE)", "signs": "agree"}, "mean_of_all_copies_eV": {"rev-vdW-DF2": 2.81, "r²SCAN+rVV10": 3.13, "optB88-vdW": 2.67, "RPBE": 4.48}, "in_rev-vdW-DF2": {"copies_by_their_bonds": {"C to 1 Al": 8}, "bonds_to_the_slab_Å": {"C–Al": "2.02 to 2.12"}, "to_the_nearest_other_copy_Å": "3.11 to 3.22", "mean_bader_charge_e": -0.68, "work_function_eV": 4.32, "largest_move_of_a_slab_atom_Å": 0.56, "structure_Å": "C 6.23 2.76 2.52; C 6.72 2.39 3.95; C 6.34 3.39 5.05; C 6.33 1.01 4.48; C -1.93 10.95 2.39; C -1.56 10.39 3.79; C -0.24 10.88 4.37; C -2.61 10.72 4.87; C 9.70 2.60 2.10; C 10.07 1.52 3.10; C 9.11 0.35 3.00; C 10.23 2.05 4.54; C 3.66 5.52 2.25; C 3.96 5.64 3.78; C 4.22 6.99 4.45; C 2.88 4.94 4.63; C 3.60 11.01 2.09; C 4.14 9.98 3.08; C 3.89 10.37 4.54; C 5.63 9.81 2.85; C 0.46 6.47 1.99; C 1.10 7.35 3.05; C 0.41 7.31 4.42; C 1.20 8.77 2.55; C 6.73 6.57 2.28; C 7.95 6.72 3.19; C 8.68 5.40 3.21; C 7.61 7.11 4.64; C 2.14 2.37 2.17; C 2.56 1.22 3.11; C 2.90 1.72 4.52; C 3.70 0.40 2.54"}}, {"copies": 9, "per_nm²": 6.5, "each_further_copy_eV": {"rev-vdW-DF2": 6.62, "r²SCAN+rVV10": 6.73, "optB88-vdW": 6.66, "RPBE": 9.52, "range": "2.90 eV, 39% of their mean size (0.11 eV without RPBE)", "signs": "agree"}, "mean_of_all_copies_eV": {"rev-vdW-DF2": 3.23, "r²SCAN+rVV10": 3.53, "optB88-vdW": 3.11, "RPBE": 5.04}, "in_rev-vdW-DF2": {"copies_by_their_bonds": {"C to 1 Al": 6, "C to 2 Al": 2, "C to 2 Al; H to 1 Ta": 1}, "bonds_to_the_slab_Å": {"C–Al": "2.05 to 2.26", "H–Ta": "2.04"}, "to_the_nearest_other_copy_Å": "2.85 to 3.15", "mean_bader_charge_e": -0.73, "work_function_eV": 3.93, "largest_move_of_a_slab_atom_Å": 0.63, "structure_Å": "C 1.59 11.52 2.36; C 2.05 10.80 3.64; C 1.24 9.56 3.94; C 2.10 11.58 4.99; C -1.74 10.46 2.47; C -2.04 11.20 3.79; C -1.02 12.19 4.28; C -2.31 10.22 4.94; C 7.04 2.87 2.54; C 7.48 2.13 3.85; C 6.50 1.06 4.28; C 7.76 2.91 5.16; C 2.79 5.83 1.62; C 2.45 6.90 2.65; C 3.30 8.13 2.39; C 2.56 6.42 4.09; C 0.03 1.39 1.62; C -0.28 2.42 2.69; C 0.63 3.59 2.45; C -0.10 1.94 4.14; C 3.76 2.10 2.63; C 3.49 2.97 3.89; C 4.54 3.99 4.26; C 3.23 2.19 5.21; C -1.06 7.30 2.15; C -0.70 6.37 3.29; C -1.61 5.17 3.23; C -0.72 6.94 4.72; C 6.28 6.46 2.58; C 6.65 7.16 3.92; C 5.69 8.25 4.38; C 6.73 6.23 5.15; C 5.44 10.28 1.59; C 5.93 11.48 2.39; C 5.31 12.70 1.76; C 5.68 11.45 3.90"}}], "denser_layers": "With 10 copies DFT's relaxations left no such layer: one of the slab's atoms left its site (2 starts). ", "lower_structures": ["In rev-vdW-DF2, with 9 in the cell, a start in which one of the slab's atoms left its site ended 0.50 eV a cell lower, so that layer is at best metastable."], "whether_the_methods_agree_on_further_copies": {"margin_eV": 0.05, "on_each_member's_sign": {"agree": 9, "disagree": 0}, "on_each_pair's_order": {"agree": 31, "disagree": 1, "too_close_to_tell": 4}}, "run_times": ["a search for a fragment's layers with the learned potential PET-MAD (214 atoms): 9,356 s on 16 vCPUs (AMD EPYC).", "anneals by molecular dynamics, and relaxations with a learned potential, and not DFT, 10 runs (97 to 214 atoms): 111 to 189 s each on one shared H100.", "relaxations with a learned potential, and not DFT, 10 runs (97 to 214 atoms): 1 to 5 s each on one shared H100.", "rev-vdW-DF2 relaxation of a slab in our DFT code, 41 runs (84 to 214 atoms): 35 to 564 s each on 16 vCPUs (AMD EPYC, Intel Xeon).", "rev-vdW-DF2 single point on a slab in our DFT code, with a search for lower electronic states, 10 runs (84 to 188 atoms): 17 to 594 s each on 16 vCPUs (AMD EPYC).", "r²SCAN+rVV10 single point on a slab in our DFT code, with a search for lower electronic states, 9 runs (84 to 188 atoms): 101 to 594 s each on 16 vCPUs (AMD EPYC, Intel Xeon).", "optB88-vdW single point on a slab in our DFT code, with a search for lower electronic states, 9 runs (84 to 188 atoms): 38 to 102 s each on 16 vCPUs (AMD EPYC).", "RPBE single point on a slab in our DFT code, with a search for lower electronic states, 9 runs (84 to 188 atoms): 36 to 137 s each on 16 vCPUs (AMD EPYC, Intel Xeon).", "rev-vdW-DF2 single point on a slab in our DFT code, with a search for lower electronic states (201 atoms): 278 s on 32 vCPUs (AMD EPYC).", "r²SCAN+rVV10 single point on a slab in our DFT code, with a search for lower electronic states (201 atoms): 173 s on 32 vCPUs (Intel Xeon).", "optB88-vdW single point on a slab in our DFT code, with a search for lower electronic states (201 atoms): 36 s on 32 vCPUs (AMD EPYC).", "RPBE single point on a slab in our DFT code, with a search for lower electronic states (201 atoms): 27 s on 32 vCPUs (AMD EPYC)."]}